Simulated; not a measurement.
{"formula": "CdGaCrO4", "space_group": "Imma", "property": "relaxed structure and formation energy", "method": {"name": "r²SCAN+U (U = 1 eV on Cr)", "program": "dft", "known_error": "On oxides and halides with a U in our tests, it missed measured formation enthalpies by 0.03 eV per atom and volumes by 1% on average. Its competing phases and elements may have used any of our builds. Put on one zero, their energies agreed within 0.13 meV per atom in nine of ten, but about one magnetic run in fifty ended in another state."}, "notes": ["A learned potential took the relaxation's first steps, and DFT finished it. No distortion of lower symmetry was looked for, except any that an order of spins or orbitals brings, so the crystal may be unstable against one.", "The hull is built from a list of measured and predicted phases of these elements, in the same method. Most of those were relaxed by a learned potential and then loosely by DFT, which in a few left the potential's cell as it was.", "The energies of the metals with a U, and of O₂, F₂ and Cl₂, each have a shift that is fitted to measured formation enthalpies.", "A label such as O1 counts that element's sites, in the structure's order.", "The formation energy is relative to hcp Cd, α-Ga, Cr's fitted energy and O₂'s fitted energy.", "Our list of phases has no other structure of this formula, so none was compared.", "Its gap is called direct or indirect in the zone of the magnetic cell, which is twice as large as the crystal's primitive cell and folds its bands.", "In our tests on oxides, the gap in r²SCAN with a U missed measured ones by 0.5 eV on average, and was about as often too wide as too narrow.", "r²SCAN+U can choose the wrong magnetic order, or give one to a crystal that really has none."], "values": {"formation_energy_eV_per_atom": -2.032, "energy_above_hull_meV_per_atom": 0, "band_gap_eV": 2.15, "gap_is_direct": false, "least_direct_gap_eV": 2.29, "density_g_per_cm3": 6.18, "volume_Å3_per_atom": 11.44, "magnetic_order": "antiferromagnetic", "kind_of_order_is_decided_in_this_method": true, "net_moment_μB_per_formula_unit": 0.0, "dimensions_of_bonding": 3, "is_polar": false, "nearest_neighbours_Å": {"Ga–O": 2.0, "Cr–O": 2.01, "Cd–O": 2.14}, "neighbours": {"Cd": "4 O at 2.14 Å [CdO₄ tetrahedron]", "Ga": "6 O (2 at 2.00 and 4 at 2.01 Å) [GaO₆ octahedron, angles 81 to 99°]", "Cr": "6 O (4 at 2.01 and 2 at 2.02 Å) [CrO₆ octahedron, angles 80 to 100°]", "O1": "2 Ga at 2.01 Å, 1 Cr at 2.02 Å and 1 Cd at 2.14 Å", "O2": "1 Ga at 2.00 Å, 2 Cr at 2.01 Å and 1 Cd at 2.14 Å"}, "shortest_distances_of_other_pairs_Å": {"Ga–Ga": 3.03, "Ga–Cr": 3.05, "Cr–Cr": 3.06, "Cd–Cr": 3.57, "Cd–Ga": 3.58, "Cd–Cd": 3.71}, "lowest_mixture_of_other_formulas": [{"formula": "CdCr2O4", "space_group": "Fd-3m", "share_of_atoms": 0.5, "formation_energy_eV_per_atom": -2.118, "structure_is_from": "the Materials Project"}, {"formula": "CdGa2O4", "space_group": "Fd-3m", "share_of_atoms": 0.5, "formation_energy_eV_per_atom": -1.947, "structure_is_from": "the Materials Project"}], "energy_above_that_mixture_meV_per_atom": 0}, "structure": {"cell": {"a": 6.067, "b": 6.119, "c": 8.627}, "sites": [["Cd", "4e", 0, 0.25, 0.6262], ["Ga", "4c", 0.25, 0.25, 0.25], ["Cr", "4a", 0, 0, 0], ["O", "8h", 0, 0.037, 0.2323], ["O", "8i", 0.2138, 0.25, 0.0193]], "relaxed_in": "r²SCAN+U (U = 1 eV on Cr)", "before_relaxation": {"source": "a calculated one from the Alexandria database", "space_group": "Imma", "cell": {"a": 6.168, "b": 6.216, "c": 8.765}, "sites": [["Cd", "4e", 0, 0.25, 0.6259], ["Ga", "4c", 0.25, 0.25, 0.25], ["Cr", "4a", 0, 0, 0], ["O", "8h", 0, 0.0371, 0.2324], ["O", "8i", 0.2141, 0.25, 0.0196]]}}, "notes_on_the_results": {"notes": ["Through its 4 O, Cd shares corners with 6 Ga and 6 Cr. Through its 6 O, Ga shares edges with 2 Ga and 4 Cr, and corners with 6 Cd. Through its 6 O, Cr shares edges with 4 Ga and 2 Cr, and corners with 6 Cd.", "Occupations of the d shells' natural orbitals, out of 1 for each spin, with U = 1 eV on Cr: Cr, majority 0.99, 0.98 × 2, 0.32, 0.30 and minority 0.23 × 2, 0.09, 0.07 × 2."]}, "run_times": {"relaxation_and_ground_state": ["The learned potential PET-OMat, first guess at the structure, which DFT may not use (14 atoms): 7 s on 4 vCPUs (AMD EPYC).", "r²SCAN+U single point, 8 runs: from 8 s (14 atoms, 4×4×4 k-mesh, light settings) to 22 s (14 atoms, 6×6×6 k-mesh, spin-polarised) on 4 vCPUs (AMD EPYC), summing to 1.8 min.", "r²SCAN+U single point, 5 runs (28 atoms, spin-polarised): from 7 s (32 k-points, light settings) to 15 s (108 k-points) on 16 vCPUs (AMD EPYC), summing to 54 s.", "r²SCAN+U relaxation (14 atoms, 4×4×4 k-mesh, spin-polarised, 6 steps): 12 s on 16 vCPUs (AMD EPYC).", "r²SCAN+U single point with band energies, 2 runs (28 atoms, 108 k-points, spin-polarised): 16 s (bands at 11 k-points) and 33 s (bands at 73 k-points) on 16 vCPUs (AMD EPYC).", "Together these used 38 vCPU-minutes."]}}